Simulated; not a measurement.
{"formula": "WFe2B4", "space_group": "Immm", "property": "electric field gradients and quadrupole couplings", "method": {"name": "r²SCAN", "program": "dft", "known_error": "In our tests on 74 crystals, none a known magnet or with a U, 83 quadrupole couplings lay typically 10% from the measured ones, but small ones can be far off, and in four salts with nearly degenerate d orbitals Fe's Mössbauer splittings were mostly 1.6 to 3 times too large."}, "notes": ["The gradients are for atoms at rest. Vzz is the tensor's principal value of largest size. A coupling is the size of eQVzz/h, for the isotope's tabulated quadrupole moment Q (Stone, IAEA, INDC(NDS)-0833, 2021). A site's number counts its element's sites in the structure's order.", "Spin–orbit coupling is left out, which can move the gradients at and beside W. In our tests it moved some heavy elements' by next to nothing, and Bi's in Bi₂Se₃ by over half.", "We haven't compared a gradient at W with measurement, so the known error doesn't cover it.", "The gradients are those of the magnetic state, whose order, uneven filling of the orbitals or slight distortion can give a site a gradient or an asymmetry that the structure's symmetry forbids. Where it makes a site's atoms differ, the largest is given. An NQR line leaves out the hyperfine field of that order, which would split it.", "The remaining notes are on the crystal's structure and ground state.", "r²SCAN puts the magnetic metals Cr, Fe and Co too low in energy beside many of their compounds, so one that has been made can seem unstable, most of all where that element is among its competing phases.", "r²SCAN can give a metal moments that are too large, or that the real one lacks, and can choose the wrong order."], "caution": "Some of these results are doubtful; see the notes after them.", "structure": {"cell": {"a": 2.967, "b": 3.11, "c": 12.685}, "sites": [["W", "2a", 0, 0, 0], ["Fe", "4j", 0.5, 0, 0.184], ["B", "4i", 0, 0, 0.4271], ["B", "4j", 0.5, 0, 0.35]], "relaxed_in": "r²SCAN", "starting_structure": "a calculated one, made by putting other elements into a structure from the Materials Project or the Crystallography Open Database and relaxing it with the learned potential PET-OMat"}, "values": {"sites": {"W": {"Vzz_1e21_V_per_m2": 12.5, "asymmetry": 0.27}, "Fe": {"Vzz_1e21_V_per_m2": -4.47, "asymmetry": 0.83}, "B1": {"Vzz_1e21_V_per_m2": 0.13, "asymmetry": 0.4, "Vzz_axis": "towards a neighbouring B", "isotope": "11B", "quadrupole_coupling_size_MHz": 0.123, "highest_NQR_line_MHz": 0.063}, "B2": {"Vzz_1e21_V_per_m2": 0.2, "asymmetry": 0.58, "Vzz_axis": "at 79° to its shortest bond (to B)", "isotope": "11B", "quadrupole_coupling_size_MHz": 0.195, "highest_NQR_line_MHz": 0.103}}}, "ground_state": {"method": "r²SCAN", "program": "dft", "energy_above_hull_meV_per_atom": 56, "magnetic_order": "antiferromagnetic"}, "notes_on_the_results": {"notes": ["By Löwdin's projections, B1's p orbital along the axis of Vzz holds 0.87 electrons, and the two across it 0.91 each on average; B2's p orbital along the axis of Vzz holds 0.92 electrons, and the two across it 0.90 each on average. These counts move charge from anions to cations, so they compare only between sites with like neighbours, and to about 0.03 electron. In our tests an imbalance of under 0.2 electron followed the gradient poorly.", "At W and Fe, a coarser mesh of k-points may change the gradient by up to a quarter, or by 0.04 × 10²¹ V/m² where it is small.", "Where the asymmetry is near 1, Vzz's sign and axis say little.", "The remaining notes are on the crystal's structure and ground state.", "In its magnetic order, a distortion strains the crystal by up to 0.2%, which is averaged out in the structure that is given."]}, "run_times": {"this_property": ["r²SCAN single point with electric field gradients, 2 runs (14 atoms, spin-polarised): 34 s (864 k-points) and 45 s (1,728 k-points) on 16 vCPUs (AMD EPYC).", "r²SCAN single point (14 atoms, 864 k-points, spin-polarised): 41 s on 16 vCPUs (AMD EPYC).", "Together these used 32 vCPU-minutes."]}}